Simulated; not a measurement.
{"formula": "Ca3SeS2", "space_group": "P-3m1", "property": "Seebeck coefficient against doping and temperature", "of": {"carriers": "electrons"}, "method": {"name": "Boltzmann equation at a constant relaxation time, on r²SCAN's bands with spin–orbit coupling", "program": "The DFT code and BoltzTraP2 26.3.1", "known_error": "In our only tests with gaps over 1 eV in r²SCAN, on three oxides and TiCoSb, whose gaps reach 2.2 eV, it fell short of all 14 measured coefficients, typically by a third. Our checks add no k-points between the lines that a note describes, so a value can occasionally be off by several times what they show, above all where many bands cross near an edge, as in a supercell."}, "notes": ["Each mass is that of one parabolic band with as many electrons and the same conductivity or Seebeck coefficient.", "The values without an axis are for grains of all orientations side by side.", "While one sign of carrier conducts, the coefficient depends on how the relaxation time changes with energy, and not on its length. The second set of values has scattering in proportion to the density of states, which in doped crystals missed measurements by more, nearly always falling short, and sometimes had the wrong sign.", "The highest power factor is sought among the dopings of 10¹⁷ to 10²¹ per cm³ that give the coefficient the carriers' own sign, and leave the Fermi level within 0.5 eV of the gap.", "Doping only moves the Fermi level in the static crystal's bands, which is crude at 10²¹ per cm³. Phonon drag and polarons are left out, and whether the crystal can be so doped or so heated isn't calculated.", "The remaining notes are on the crystal's structure and ground state.", "The gap in r²SCAN is typically 20 to 30% too narrow, by our tests."], "values": {"net_doping_per_cm3": [1e+18, 1e+19, 1e+20, 1e+21], "seebeck_coefficient_microvolt_per_K": {"300 K": [-501, -305, -129, -32], "600 K": [-591, -394, -204, -64], "900 K": [-644, -446, -253, -92]}, "seebeck_coefficient_with_scattering_by_density_of_states_microvolt_per_K": {"300 K": [-456, -262, -95, -18], "600 K": [-545, -348, -162, -38], "900 K": [-596, -398, -207, -58]}, "seebeck_coefficient_by_axis_microvolt_per_K": {"a": {"300 K": [-501, -305, -129, -33], "600 K": [-591, -394, -204, -64], "900 K": [-644, -446, -253, -93]}, "c": {"300 K": [-501, -305, -129, -32], "600 K": [-591, -394, -204, -63], "900 K": [-644, -446, -252, -90]}}, "conductivity_over_relaxation_time_1e18_per_ohm_m_s": {"300 K": [0.066, 0.66, 6.5, 60], "600 K": [0.065, 0.65, 6.4, 59], "900 K": [0.063, 0.63, 6.2, 58]}, "conductivity_over_relaxation_time_by_axis_1e18_per_ohm_m_s": {"a": {"300 K": [0.067, 0.66, 6.6, 60], "600 K": [0.065, 0.65, 6.4, 59], "900 K": [0.063, 0.63, 6.3, 59]}, "c": {"300 K": [0.066, 0.66, 6.5, 59], "600 K": [0.064, 0.64, 6.4, 59], "900 K": [0.063, 0.63, 6.2, 58]}}, "fermi_level_above_the_conduction_band_bottom_eV": {"300 K": [-0.08, -0.02, 0.06, 0.33], "600 K": [-0.22, -0.1, 0.03, 0.32], "900 K": [-0.39, -0.21, -0.01, 0.31]}, "conductivity_mass_in_electron_masses": {"300 K": [0.42, 0.43, 0.43, 0.47], "600 K": [0.44, 0.44, 0.44, 0.48], "900 K": [0.45, 0.45, 0.45, 0.48]}, "seebeck_mass_in_electron_masses": {"300 K": [1.1, 1.1, 1.1, 1.1], "600 K": [1.1, 1.1, 1.1, 1.1], "900 K": [1.1, 1.1, 1.1, 1.1]}, "highest_power_factor_over_relaxation_time_1e10_W_per_m_K2_s": {"300 K": 11, "600 K": 30, "900 K": 53}, "doping_at_that_power_factor_per_cm3": {"300 K": 9e+19, "600 K": 3e+20, "900 K": 5e+20}, "seebeck_coefficient_at_that_power_factor_microvolt_per_K": {"300 K": -134, "600 K": -132, "900 K": -138}, "gap_of_these_bands_eV": 2.47}, "structure": {"cell": {"a": 4.083, "c": 10.008}, "sites": [["Ca", "1a", 0, 0, 0], ["Ca", "2d", "1/3", "2/3", 0.3255], ["Se", "1b", 0, 0, 0.5], ["S", "2d", "1/3", "2/3", 0.8372]], "relaxed_in": "r²SCAN", "starting_structure": "a calculated one from the Open Quantum Materials Database"}, "ground_state": {"method": "r²SCAN", "program": "dft", "energy_above_hull_meV_per_atom": 7, "magnetic_order": "none"}, "notes_on_the_results": {"notes": ["The bands have a gap of 2.47 eV, against a gap of 2.56 eV without spin–orbit coupling.", "Within 0.3 eV of their bottom, the conduction bands have minima at M (3 valleys). Valleys with a barrier of under 15 meV between them count as one. Where two bands cross, the interpolation can make the crossing look like a valley.", "The sums count the calculated bands' states within 1.2 eV of the band edges, with BoltzTraP2's limit on the Fermi function's argument (fd._FD_XMAX) set to 60. For the second set, our script finds the mean squared velocity at each energy in bins of 0.005 meV, on up to eight randomly shifted k-meshes.", "BoltzTraP2 interpolated the bands from 459 k-points that symmetry leaves distinct, and misses further points near the edges by about 1 meV. The crystal's lattice planes lie up to 10.0 Å apart, so each k-point near a band edge was put on a line of 12 across the zone, at right angles to those planes. As a check, the sums were repeated with lines of half as many, and with a Fourier series that is smoother from one line to the next, each time with other random shifts. That changes the given tables of Seebeck coefficients and conductivities by 2% or less, with a coefficient's size taken as at least 86 μV/K and at most 500."]}, "run_times": {"this_property": ["r²SCAN+SOC single point with band energies (6 atoms, 72 k-points, bands at 31 k-points): 18 s on 4 vCPUs (AMD EPYC).", "r²SCAN+SOC single point with band energies, 2 runs (6 atoms, 72 k-points): 14 s (bands at 110 k-points) and 15 s (bands at 88 k-points) on 16 vCPUs (AMD EPYC).", "r²SCAN+SOC single point with band energies, 2 runs (6 atoms, 72 k-points, bands at 138 k-points): 41 to 80 s each on 4 vCPUs (Intel Xeon).", "BoltzTraP2, band interpolation and Boltzmann transport, 3 runs (6 atoms, 7 bands): from 15 s (360 irreducible k-points) to 18 s (459 irreducible k-points) on 4 vCPUs (AMD EPYC), summing to 49 s.", "BoltzTraP2, band interpolation and search for valleys (6 atoms, 7 bands, 189 irreducible k-points): 2 s on 4 vCPUs (Intel Xeon).", "Together these used 20 vCPU-minutes."]}}